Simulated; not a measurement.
{"material": "RhSi on ZnSe(001)", "family": "semiconductors under one contact", "design": {"semiconductor": "ZnSe", "face": "(001)", "contact": "RhSi"}, "name": "RhSi on ZnSe(001)", "semiconductor": "ZnSe", "semiconductor_face": "(001)", "contact": "RhSi", "contact_structure": "FeSi type", "contact_space_group": "P2_13", "spin": "none, so any magnetic order is left out", "terminating_element": null, "segregated_element": null, "method": "Periodic cells of alternating semiconductor and contact, each with two interfaces and its own orientation of the contact, which takes the strain. The learned potential PET-MAD chose each cell's endings and arrangement. Our DFT code then relaxed all but the semiconductor's middle in r²SCAN (PAW, 480 eV). A barrier joins r²SCAN's Fermi level to the bulk's HSE06 band edges through the electrostatic potential in that middle, with spin–orbit coupling in the valence edge. It and the interface energy are means of the cell's two interfaces. The interface energy is against the bulk semiconductor and the strained contact, whose strain energy is the learned potential's, at the chemical potentials given, which are in the middle of any range that is left free, and against the pure element for any added atoms. That with no reservoir has each cell at the potentials that favour it least, of those that the two crystals allow. A relaxation has settled once its forces are under 0.12 eV/Å and the next step promises under 0.03 eV, or once they are under 0.35 eV/Å and two steps have gained under 0.03 eV.", "check_against_measurements": {"summary": "The calculated electron barriers were compared with 84 published values, for cleanly laid metals and a few silicides on 16 semiconductors, and their difference between two semiconductors under one contact was 0.42 eV off (root mean square), or 0.38 eV without two partly finished cases. Diamond, SiC, GaN and ZnO were then set aside, as their barriers had been 0.6 to 1.2 eV off in separate checks of changing the contact, and on the other eleven it was 0.30 eV off, against 0.58 eV for predicting none, with barriers that were 0.16 eV too low on average, and nearly 0.4 eV on ZnS, ZnTe and CdTe. The difference between two contacts on one III–V crystal was worse than predicting none, and so was that between two nitrides or other such compounds on Si or Ge. On Ge, counting a later comparison, six of the seven contacts that were calculated under 0.35 eV measure 0.49 to 0.60. The ordered alloys, InAs, GaSb, AlSb, AlP, BP, BAs, BeTe, CdSe, the polar faces of CdS, compound contacts on any of these but Si and Ge, hole barriers, interface energies and the effect of changing the face are unchecked.", "properties": {"electron barrier": {"bar": "missed, with an error in a change of 0.42 eV, against a bar of 0.40 and 1.50 for predicting no change, once two partly finished cases are counted", "least_change_taken_as_resolved": "0.45 eV"}}, "failed": {"a barrier's change between two contacts on one III–V crystal": "an error in a change of 0.22 eV, against a bar of 0.40 and 0.17 for predicting no change", "a barrier's change between two nitrides or other such compounds on Si or Ge": "an error in a change of 0.36 eV, against a bar of 0.40 and 0.26 for predicting no change"}}, "notes": ["every interface is clean and at 0 K; the search lets the outer 3 to 4 Å of each crystal mix, which for a reactive metal can take up most or all of the contact, as that may be only 11 Å thick", "the search is short and can miss the lowest arrangement, and the barriers have no image lowering or band bending", "the k-mesh is shifted to leave out the zone's centre, so states at a band's very edge aren't sampled; a negative barrier means that the Fermi level lies in the band, and its size is rough", "VASP supplied the band edges' small steps from the k-mesh to the true extrema, and the spin–orbit shift"], "caution": "Some of these results are doubtful; see the notes after them.", "electron_barrier_eV": 1.2, "hole_barrier_eV": 1.09, "hse06_band_gap_eV": 2.29, "interface_energy_J_per_m2": 1.57, "interface_energy_with_no_reservoir_J_per_m2": 2.07, "values_are": "means over the cells", "cells_without_a_result": 0, "barrier_standard_error_eV": 0.07, "barrier_standard_error_is": "from the difference between a cell's two interfaces", "chemical_potentials_against_the_elements_eV": {"Zn": -0.85, "Se": -0.85, "Rh": -0.81, "Si": -0.81}, "cells": [{"contact_face": "(110)", "contact_strains_percent": [4.8, -1.2], "area_angstrom2": 96.3, "formula": "Rh47Se54Si42Zn48", "electron_barrier_eV": 1.05, "hole_barrier_eV": 1.24, "interface_energy_J_per_m2": 1.54, "rough_electron_barriers_at_the_semiconductors_upper_and_lower_faces_from_the_field_in_its_middle_eV": [0.88, 1.22], "k_mesh": [4, 2, 1], "largest_force_eV_per_angstrom": 0.067, "relaxation_settled": true, "thickest_mixed_layer_angstrom": 0.0, "contact_atoms": 89, "contact_atoms_over_3.6_angstrom_from_the_semiconductors": 63, "structure_from_the_learned_potential": {"lattice_angstrom": [[8.015, 0.0, 0.0], [0.0, 12.022, 0.0], [-3.836, -5.618, 37.197]], "species": ["Si", "Si", "Si", "Si", "Si", "Si", "Si", "Si", "Si", "Rh", "Rh", "Rh", "Si", "Si", "Si", "Rh", "Rh", "Rh", "Rh", "Rh", "Rh", "Si", "Si", "Si", "Rh", "Rh", "Se", "Se", "Se", "Se", "Se", "Se", "Zn", "Zn", "Zn", "Zn", "Zn", "Zn", "Se", "Se", "Se", "Se", "Se", "Se", "Zn", "Zn", "Zn", "Zn", "Zn", "Zn", "Se", "Se", "Se", "Se", "Se", "Se", "Zn", "Zn", "Zn", "Zn", "Zn", "Zn", "Se", "Se", "Se", "Se", "Se", "Se", "Zn", "Zn", "Zn", "Zn", "Zn", "Zn", "Se", "Se", "Se", "Se", "Se", "Se", "Zn", "Zn", "Zn", "Zn", "Zn", "Zn", "Se", "Se", "Se", "Se", "Se", "Se", "Zn", "Zn", "Zn", "Zn", "Zn", "Zn", "Se", "Se", "Se", "Se", "Se", "Se", "Zn", "Zn", "Zn", "Zn", "Zn", "Zn", "Se", "Se", "Se", "Se", "Se", "Se", "Zn", "Zn", "Zn", "Zn", "Zn", "Zn", "Se", "Se", "Se", "Se", "Se", "Se", "Rh", "Rh", "Rh", "Si", "Si", "Si", "Rh", "Rh", "Rh", "Rh", "Rh", "Rh", "Si", "Si", "Si", "Rh", "Rh", "Rh", "Si", "Si", "Si", "Si", "Si", "Si", "Rh", "Rh", "Rh", "Si", "Si", "Si", "Rh", "Rh", "Rh", "Rh", "Rh", "Rh", "Rh", "Rh", "Rh", "Si", "Si", "Si", "Si", "Si", "Si", "Si", "Si", "Si", "Si", "Si", "Si", "Rh", "Rh", "Rh", "Rh", "Rh", "Rh", "Rh", "Rh", "Rh", "Rh", "Rh", "Rh"], "cartesian_positions_angstrom": [[3.549, 1.912, -16.092], [0.834, 5.85, -16.131], [6.275, 9.867, -16.037], [5.188, 4.196, -15.523], [2.547, 8.096, -15.528], [7.976, 0.112, -15.484], [-0.019, 3.216, -15.113], [2.787, 11.21, -15.058], [5.326, 7.366, -14.89], [7.096, 5.87, -14.547], [1.836, 1.822, -14.501], [4.624, 9.654, -14.378], [7.996, 8.18, -14.404], [2.558, 4.137, -14.218], [5.367, 0.069, -14.245], [1.746, 6.49, -13.751], [4.51, 2.488, -13.741], [7.362, 10.49, -13.76], [1.953, 9.434, -13.72], [7.199, 1.475, -13.678], [4.428, 5.508, -13.642], [6.18, 4.006, -13.172], [1.018, 12.056, -13.019], [3.635, 7.866, -12.958], [3.356, 11.854, -12.847], [0.41, 3.893, -12.826], [0.702, 5.977, -11.541], [4.024, 1.781, -11.391], [4.516, 6.448, -11.281], [7.541, 9.679, -11.313], [0.036, 1.912, -11.297], [3.68, 10.004, -11.256], [6.79, 7.332, -10.757], [1.626, 9.982, -9.935], [2.108, 2.033, -9.925], [5.966, 2.032, -9.859], [2.399, 6.008, -9.815], [5.731, 10.136, -9.753], [6.048, 4.132, -8.688], [1.896, 12.015, -8.538], [2.107, 3.994, -8.495], [2.0, 8.015, -8.479], [6.046, 8.059, -8.465], [5.926, 0.075, -8.412], [7.959, 4.013, -7.196], [4.184, 3.968, -7.14], [3.892, 12.018, -7.056], [4.01, 7.98, -7.055], [7.97, 0.036, -7.038], [8.018, 8.01, -7.024], [4.0, 2.004, -5.662], [4.014, 5.968, -5.675], [4.003, 10.004, -5.668], [-0.0, 2.053, -5.675], [0.001, 5.979, -5.676], [0.005, 10.036, -5.651], [6.011, 10.018, -4.25], [6.011, 2.004, -4.25], [6.011, 6.011, -4.25], [2.004, 10.018, -4.25], [2.004, 2.004, -4.25], [2.004, 6.011, -4.25], [6.011, 12.022, -2.834], [6.011, 4.007, -2.834], [6.011, 8.014, -2.834], [2.004, 12.022, -2.834], [2.004, 4.007, -2.834], [2.004, 8.014, -2.834], [0.0, 8.014, -1.417], [0.0, 0.0, -1.417], [0.0, 4.007, -1.417], [4.007, 8.014, -1.417], [4.007, 0.0, -1.417], [4.007, 4.007, -1.417], [0.0, 10.018, 0.0], [0.0, 2.004, 0.0], [0.0, 6.011, 0.0], [4.007, 10.018, 0.0], [4.007, 2.004, 0.0], [4.007, 6.011, 0.0], [2.004, 6.011, 1.417], [2.004, 10.018, 1.417], [2.004, 2.004, 1.417], [6.011, 6.011, 1.417], [6.011, 10.018, 1.417], [6.011, 2.004, 1.417], [2.004, 8.014, 2.834], [2.004, 12.022, 2.834], [2.004, 4.007, 2.834], [6.011, 8.014, 2.834], [6.011, 12.022, 2.834], [6.011, 4.007, 2.834], [4.007, 4.007, 4.25], [4.007, 8.014, 4.25], [4.007, 0.0, 4.25], [0.0, 4.007, 4.25], [0.0, 8.014, 4.25], [0.0, 0.0, 4.25], [4.026, 6.012, 5.676], [3.975, 10.02, 5.679], [4.005, 2.0, 5.688], [0.015, 6.007, 5.665], [-0.013, 10.026, 5.667], [0.002, 1.998, 5.678], [5.991, 10.036, 7.059], [2.017, 6.016, 7.07], [6.036, 5.999, 7.082], [1.974, 10.031, 7.096], [6.019, 2.013, 7.094], [1.994, 1.97, 7.101], [6.051, 8.028, 8.463], [2.164, 4.0, 8.486], [5.853, 0.004, 8.511], [1.918, 8.021, 8.517], [6.192, 4.01, 8.538], [1.84, 12.003, 8.585], [3.983, 7.917, 9.77], [4.157, 3.989, 9.93], [0.238, 4.13, 9.966], [3.868, 11.997, 9.99], [7.803, 11.878, 9.998], [7.957, 8.036, 10.125], [4.774, 6.045, 11.155], [7.926, 2.015, 11.3], [6.967, 9.952, 11.32], [3.069, 9.941, 11.322], [4.033, 2.008, 11.356], [0.883, 6.101, 11.364], [0.863, 10.323, 12.8], [5.992, 2.202, 12.833], [3.065, 6.215, 12.864], [1.354, 0.508, 13.05], [3.994, 8.452, 13.121], [6.57, 4.428, 13.168], [5.743, 6.716, 13.602], [6.035, 9.663, 13.735], [0.54, 2.718, 13.7], [3.246, 1.73, 13.712], [3.353, 10.731, 13.71], [0.412, 5.733, 13.743], [2.299, 4.202, 14.225], [7.692, 8.077, 14.253], [5.082, 0.204, 14.244], [7.437, 0.146, 14.538], [4.65, 4.212, 14.564], [2.018, 8.225, 14.588], [3.916, 6.462, 15.093], [1.397, 10.505, 15.11], [6.682, 2.423, 15.127], [1.462, 1.542, 15.526], [6.72, 5.61, 15.551], [4.201, 9.556, 15.538], [6.049, 8.115, 16.142], [0.67, 4.227, 16.116], [3.371, 0.19, 16.117], [6.757, 10.479, 16.083], [1.364, 6.529, 16.131], [4.018, 2.516, 16.093], [0.682, 8.758, 16.976], [3.335, 4.782, 16.964], [6.038, 0.731, 16.898], [3.34, 7.776, 17.031], [5.99, 3.746, 17.0], [0.677, 11.764, 17.033], [4.763, 10.25, 17.743], [7.426, 6.2, 17.804], [2.051, 2.255, 17.741], [2.388, 10.258, 17.786], [5.056, 6.266, 17.795], [7.722, 2.242, 17.763], [1.434, 4.539, 18.39], [4.128, 0.533, 18.356], [6.786, 8.519, 18.394], [1.424, 7.534, 18.874], [4.119, 3.528, 18.805], [6.763, 11.56, 18.83], [4.046, 8.535, 19.411], [6.776, 4.487, 19.437], [1.386, 0.523, 19.426], [3.346, 6.227, 19.475], [6.008, 2.143, 19.409], [0.625, 10.205, 19.456], [6.051, 6.731, 20.238], [0.661, 2.71, 20.246], [3.3, 10.756, 20.173], [0.696, 5.685, 20.342], [3.319, 1.728, 20.223], [5.956, 9.724, 20.255], [2.047, 8.209, 21.093], [4.785, 4.18, 20.995], [7.347, 0.176, 21.085]]}, "structure_relaxed_in_r2scan": {"lattice_angstrom": [[8.015, 0.0, 0.0], [0.0, 12.022, 0.0], [-3.896, -5.66, 37.124]], "species": ["Si", "Si", "Si", "Si", "Si", "Si", "Si", "Si", "Si", "Rh", "Rh", "Rh", "Si", "Si", "Si", "Rh", "Rh", "Rh", "Rh", "Rh", "Rh", "Si", "Si", "Si", "Rh", "Rh", "Se", "Se", "Se", "Se", "Se", "Se", "Zn", "Zn", "Zn", "Zn", "Zn", "Zn", "Se", "Se", "Se", "Se", "Se", "Se", "Zn", "Zn", "Zn", "Zn", "Zn", "Zn", "Se", "Se", "Se", "Se", "Se", "Se", "Zn", "Zn", "Zn", "Zn", "Zn", "Zn", "Se", "Se", "Se", "Se", "Se", "Se", "Zn", "Zn", "Zn", "Zn", "Zn", "Zn", "Se", "Se", "Se", "Se", "Se", "Se", "Zn", "Zn", "Zn", "Zn", "Zn", "Zn", "Se", "Se", "Se", "Se", "Se", "Se", "Zn", "Zn", "Zn", "Zn", "Zn", "Zn", "Se", "Se", "Se", "Se", "Se", "Se", "Zn", "Zn", "Zn", "Zn", "Zn", "Zn", "Se", "Se", "Se", "Se", "Se", "Se", "Zn", "Zn", "Zn", "Zn", "Zn", "Zn", "Se", "Se", "Se", "Se", "Se", "Se", "Rh", "Rh", "Rh", "Si", "Si", "Si", "Rh", "Rh", "Rh", "Rh", "Rh", "Rh", "Si", "Si", "Si", "Rh", "Rh", "Rh", "Si", "Si", "Si", "Si", "Si", "Si", "Rh", "Rh", "Rh", "Si", "Si", "Si", "Rh", "Rh", "Rh", "Rh", "Rh", "Rh", "Rh", "Rh", "Rh", "Si", "Si", "Si", "Si", "Si", "Si", "Si", "Si", "Si", "Si", "Si", "Si", "Rh", "Rh", "Rh", "Rh", "Rh", "Rh", "Rh", "Rh", "Rh", "Rh", "Rh", "Rh"], "cartesian_positions_angstrom": [[3.606, 1.906, -16.089], [0.896, 5.883, -16.125], [6.304, 9.887, -16.055], [5.265, 4.234, -15.508], [2.63, 8.179, -15.503], [7.998, 0.147, -15.492], [-0.029, 3.23, -15.093], [2.743, 11.279, -15.075], [5.316, 7.355, -14.923], [7.12, 5.815, -14.566], [1.876, 1.73, -14.513], [4.594, 9.627, -14.431], [8.018, 8.195, -14.45], [2.565, 4.157, -14.262], [5.374, 0.07, -14.301], [1.786, 6.532, -13.768], [4.517, 2.476, -13.734], [7.316, 10.482, -13.806], [1.934, 9.486, -13.702], [7.248, 1.429, -13.614], [4.45, 5.516, -13.611], [6.185, 3.991, -13.157], [1.068, 11.95, -13.076], [3.678, 7.941, -12.928], [3.389, 11.822, -12.838], [0.386, 3.888, -12.807], [0.704, 5.983, -11.581], [4.0, 1.767, -11.38], [4.529, 6.436, -11.266], [7.562, 9.651, -11.286], [-0.014, 1.958, -11.271], [3.696, 9.959, -11.209], [6.803, 7.32, -10.754], [1.632, 9.973, -9.904], [2.078, 2.014, -9.938], [5.931, 2.063, -9.85], [2.398, 6.021, -9.826], [5.74, 10.124, -9.743], [6.029, 4.154, -8.665], [1.898, 12.014, -8.515], [2.084, 3.996, -8.51], [1.99, 8.003, -8.45], [6.038, 8.041, -8.446], [5.923, 0.083, -8.417], [7.949, 4.015, -7.199], [4.159, 3.972, -7.142], [3.894, 12.017, -7.055], [4.008, 7.977, -7.052], [7.96, 0.037, -7.039], [8.004, 8.001, -7.015], [3.999, 2.006, -5.66], [4.012, 5.969, -5.666], [4.002, 10.003, -5.662], [-0.003, 2.054, -5.672], [-0.001, 5.973, -5.666], [0.003, 10.036, -5.649], [6.011, 10.018, -4.25], [6.011, 2.004, -4.25], [6.011, 6.011, -4.25], [2.004, 10.018, -4.25], [2.004, 2.004, -4.25], [2.004, 6.011, -4.25], [6.011, 12.022, -2.834], [6.011, 4.007, -2.834], [6.011, 8.014, -2.834], [2.004, 12.022, -2.834], [2.004, 4.007, -2.834], [2.004, 8.014, -2.834], [0.0, 8.014, -1.417], [0.0, 0.0, -1.417], [0.0, 4.007, -1.417], [4.007, 8.014, -1.417], [4.007, 0.0, -1.417], [4.007, 4.007, -1.417], [0.0, 10.018, 0.0], [0.0, 2.004, 0.0], [0.0, 6.011, 0.0], [4.007, 10.018, 0.0], [4.007, 2.004, 0.0], [4.007, 6.011, 0.0], [2.004, 6.011, 1.417], [2.004, 10.018, 1.417], [2.004, 2.004, 1.417], [6.011, 6.011, 1.417], [6.011, 10.018, 1.417], [6.011, 2.004, 1.417], [2.004, 8.014, 2.834], [2.004, 12.022, 2.834], [2.004, 4.007, 2.834], [6.011, 8.014, 2.834], [6.011, 12.022, 2.834], [6.011, 4.007, 2.834], [4.007, 4.007, 4.25], [4.007, 8.014, 4.25], [4.007, 0.0, 4.25], [0.0, 4.007, 4.25], [0.0, 8.014, 4.25], [0.0, 0.0, 4.25], [4.03, 6.01, 5.673], [3.98, 10.021, 5.676], [4.009, 2.001, 5.686], [0.021, 6.004, 5.662], [-0.011, 10.026, 5.665], [0.012, 1.997, 5.678], [5.995, 10.038, 7.067], [2.021, 6.012, 7.073], [6.038, 5.988, 7.083], [1.979, 10.028, 7.097], [6.024, 2.015, 7.092], [2.003, 1.969, 7.111], [6.061, 8.019, 8.447], [2.174, 4.001, 8.493], [5.868, 0.009, 8.507], [1.921, 8.014, 8.507], [6.203, 4.002, 8.534], [1.866, 11.995, 8.584], [3.998, 7.886, 9.751], [4.173, 3.964, 9.939], [0.246, 4.141, 9.976], [3.896, 11.975, 10.005], [7.832, 11.873, 9.994], [7.961, 8.06, 10.127], [4.742, 6.025, 11.156], [7.964, 2.016, 11.293], [7.013, 9.979, 11.313], [3.086, 9.882, 11.33], [4.045, 1.988, 11.379], [0.882, 6.127, 11.378], [0.868, 10.316, 12.851], [6.021, 2.224, 12.831], [3.038, 6.231, 12.894], [1.399, 0.47, 13.088], [4.021, 8.444, 13.144], [6.594, 4.408, 13.176], [5.723, 6.668, 13.562], [6.05, 9.665, 13.808], [0.564, 2.686, 13.672], [3.273, 1.711, 13.766], [3.381, 10.721, 13.707], [0.412, 5.754, 13.778], [2.311, 4.209, 14.269], [7.681, 8.052, 14.326], [5.092, 0.191, 14.32], [7.477, 0.124, 14.557], [4.704, 4.168, 14.594], [2.065, 8.24, 14.612], [3.908, 6.486, 15.12], [1.394, 10.561, 15.164], [6.668, 2.495, 15.137], [1.43, 1.532, 15.544], [6.685, 5.593, 15.559], [4.164, 9.541, 15.557], [5.944, 7.961, 16.135], [0.586, 4.114, 16.09], [3.269, 0.053, 16.125], [6.754, 10.459, 16.121], [1.36, 6.502, 16.132], [4.042, 2.463, 16.117], [0.581, 8.847, 16.851], [3.261, 4.845, 16.85], [5.948, 0.814, 16.78], [3.249, 7.864, 17.126], [5.928, 3.816, 17.118], [0.584, 11.857, 17.156], [4.872, 10.238, 17.732], [7.528, 6.21, 17.776], [2.164, 2.248, 17.716], [2.375, 10.271, 17.763], [5.036, 6.255, 17.772], [7.72, 2.245, 17.75], [1.399, 4.563, 18.371], [4.076, 0.547, 18.355], [6.729, 8.559, 18.383], [1.384, 7.574, 18.834], [4.083, 3.556, 18.773], [6.737, 11.589, 18.811], [4.048, 8.511, 19.408], [6.758, 4.485, 19.391], [1.356, 0.513, 19.418], [3.251, 6.111, 19.423], [5.926, 1.983, 19.394], [0.554, 10.057, 19.437], [5.957, 6.819, 20.054], [0.573, 2.816, 20.034], [3.242, 10.84, 20.028], [0.614, 5.781, 20.398], [3.234, 1.817, 20.294], [5.892, 9.824, 20.362], [2.123, 8.23, 21.081], [4.837, 4.22, 20.932], [7.424, 0.217, 21.079]]}}, {"contact_face": "(110)", "contact_strains_percent": [4.8, -1.2], "area_angstrom2": 96.3, "formula": "Rh45Se54Si42Zn48", "electron_barrier_eV": 1.27, "hole_barrier_eV": 1.02, "interface_energy_J_per_m2": 1.57, "rough_electron_barriers_at_the_semiconductors_upper_and_lower_faces_from_the_field_in_its_middle_eV": [1.12, 1.41], "k_mesh": [4, 2, 1], "largest_force_eV_per_angstrom": 0.314, "relaxation_settled": true, "thickest_mixed_layer_angstrom": 0.0, "contact_atoms": 87, "contact_atoms_over_3.6_angstrom_from_the_semiconductors": 64, "structure_from_the_learned_potential": {"lattice_angstrom": [[8.015, 0.0, 0.0], [0.0, 12.022, 0.0], [0.077, -3.362, 37.369]], "species": ["Si", "Si", "Si", "Si", "Si", "Si", "Rh", "Rh", "Rh", "Si", "Si", "Si", "Rh", "Rh", "Rh", "Rh", "Rh", "Rh", "Si", "Rh", "Si", "Rh", "Si", "Rh", "Si", "Si", "Si", "Zn", "Se", "Se", "Se", "Se", "Se", "Se", "Zn", "Zn", "Zn", "Zn", "Zn", "Se", "Se", "Se", "Se", "Se", "Se", "Zn", "Zn", "Zn", "Zn", "Zn", "Zn", "Se", "Se", "Se", "Se", "Se", "Se", "Zn", "Zn", "Zn", "Zn", "Zn", "Zn", "Se", "Se", "Se", "Se", "Se", "Se", "Zn", "Zn", "Zn", "Zn", "Zn", "Zn", "Se", "Se", "Se", "Se", "Se", "Se", "Zn", "Zn", "Zn", "Zn", "Zn", "Zn", "Se", "Se", "Se", "Se", "Se", "Se", "Zn", "Zn", "Zn", "Zn", "Zn", "Zn", "Se", "Se", "Se", "Se", "Se", "Se", "Zn", "Zn", "Zn", "Zn", "Zn", "Zn", "Se", "Se", "Se", "Se", "Se", "Se", "Zn", "Zn", "Zn", "Zn", "Zn", "Zn", "Se", "Se", "Se", "Se", "Se", "Se", "Rh", "Rh", "Rh", "Rh", "Rh", "Rh", "Rh", "Rh", "Rh", "Si", "Si", "Si", "Si", "Si", "Si", "Si", "Si", "Si", "Si", "Si", "Si", "Rh", "Rh", "Rh", "Rh", "Rh", "Rh", "Rh", "Rh", "Rh", "Rh", "Rh", "Rh", "Si", "Si", "Si", "Si", "Si", "Si", "Si", "Si", "Si", "Si", "Si", "Si", "Rh", "Rh", "Rh", "Rh", "Rh", "Rh", "Rh", "Rh", "Rh", "Rh", "Rh", "Rh", "Si", "Si", "Si"], "cartesian_positions_angstrom": [[5.887, 2.925, -16.382], [3.19, 10.894, -16.312], [0.545, 6.855, -16.287], [5.919, 11.788, -15.924], [3.29, 7.762, -15.789], [0.634, 3.839, -15.825], [7.97, 1.528, -15.375], [5.28, 9.472, -15.225], [2.522, 5.498, -15.23], [7.711, 9.549, -15.098], [2.342, 1.484, -15.048], [4.953, 5.493, -15.005], [4.072, 3.084, -14.627], [6.8, 7.021, -14.6], [1.465, 11.137, -14.535], [6.744, 3.987, -14.458], [4.1, 12.016, -14.461], [1.43, 8.077, -14.385], [5.906, 1.717, -13.922], [6.798, 11.531, -13.742], [0.574, 5.729, -13.61], [4.109, 7.429, -13.576], [3.261, 9.776, -13.597], [1.37, 3.376, -13.547], [6.038, 8.652, -13.159], [0.579, 0.875, -13.17], [3.454, 3.778, -12.526], [1.21, 8.619, -11.796], [7.042, 10.055, -11.649], [4.032, 5.836, -11.489], [0.377, 2.301, -11.356], [3.145, 10.129, -11.285], [0.265, 6.35, -11.256], [4.071, 1.977, -11.183], [6.082, 6.02, -10.013], [5.295, 9.998, -9.907], [6.068, 2.07, -9.852], [2.162, 5.998, -9.736], [2.171, 1.891, -9.655], [5.947, 12.009, -8.56], [5.902, 8.012, -8.574], [6.142, 4.074, -8.505], [2.005, 8.077, -8.552], [1.965, 11.855, -8.525], [2.093, 3.986, -8.409], [8.039, 8.026, -7.176], [8.033, 11.986, -7.128], [3.903, 0.022, -7.102], [3.905, 8.002, -7.078], [4.109, 4.019, -7.044], [0.086, 4.029, -7.001], [4.022, 2.006, -5.657], [4.02, 6.014, -5.644], [4.013, 10.026, -5.665], [-0.01, 1.979, -5.673], [-0.009, 6.054, -5.662], [-0.019, 9.994, -5.68], [6.011, 10.018, -4.25], [6.011, 2.004, -4.25], [6.011, 6.011, -4.25], [2.004, 10.018, -4.25], [2.004, 2.004, -4.25], [2.004, 6.011, -4.25], [6.011, 12.022, -2.834], [6.011, 4.007, -2.834], [6.011, 8.014, -2.834], [2.004, 12.022, -2.834], [2.004, 4.007, -2.834], [2.004, 8.014, -2.834], [0.0, 8.014, -1.417], [0.0, 0.0, -1.417], [0.0, 4.007, -1.417], [4.007, 8.014, -1.417], [4.007, 0.0, -1.417], [4.007, 4.007, -1.417], [0.0, 10.018, 0.0], [0.0, 2.004, 0.0], [0.0, 6.011, 0.0], [4.007, 10.018, 0.0], [4.007, 2.004, 0.0], [4.007, 6.011, 0.0], [2.004, 6.011, 1.417], [2.004, 10.018, 1.417], [2.004, 2.004, 1.417], [6.011, 6.011, 1.417], [6.011, 10.018, 1.417], [6.011, 2.004, 1.417], [2.004, 8.014, 2.834], [2.004, 12.022, 2.834], [2.004, 4.007, 2.834], [6.011, 8.014, 2.834], [6.011, 12.022, 2.834], [6.011, 4.007, 2.834], [4.007, 4.007, 4.25], [4.007, 8.014, 4.25], [4.007, 0.0, 4.25], [0.0, 4.007, 4.25], [0.0, 8.014, 4.25], [0.0, 0.0, 4.25], [4.019, 6.006, 5.679], [4.032, 10.02, 5.671], [3.983, 2.008, 5.677], [-0.007, 6.016, 5.667], [0.008, 10.024, 5.658], [-0.03, 1.99, 5.659], [2.009, 10.049, 7.065], [1.966, 1.97, 7.083], [5.991, 2.024, 7.088], [6.041, 10.004, 7.095], [2.002, 6.031, 7.083], [6.018, 5.998, 7.114], [1.801, 3.99, 8.444], [2.161, 8.065, 8.463], [5.975, 0.007, 8.502], [6.178, 8.004, 8.534], [2.027, 12.006, 8.546], [5.96, 3.994, 8.562], [3.837, 3.95, 9.781], [7.971, 0.01, 9.894], [0.226, 7.932, 9.934], [4.196, 8.033, 9.959], [4.055, 11.919, 10.046], [7.934, 4.015, 10.085], [3.538, 5.992, 10.985], [3.503, 1.972, 11.206], [0.359, 10.035, 11.193], [7.699, 1.961, 11.418], [4.605, 9.959, 11.479], [0.138, 6.045, 11.505], [1.588, 1.87, 12.945], [6.671, 9.865, 12.979], [4.105, 5.83, 13.257], [6.702, 6.646, 13.404], [1.353, 10.754, 13.384], [4.174, 2.692, 13.454], [1.366, 6.208, 13.776], [6.947, 2.151, 13.806], [4.092, 10.166, 13.859], [0.455, 8.487, 13.951], [5.891, 4.394, 13.982], [3.193, 0.395, 13.978], [6.024, 11.78, 14.207], [0.771, 3.713, 14.238], [3.259, 7.751, 14.277], [5.852, 8.481, 14.79], [0.615, 0.529, 14.77], [3.278, 4.455, 14.881], [7.67, 6.192, 15.51], [5.058, 2.196, 15.529], [2.294, 10.251, 15.512], [7.868, 10.169, 15.589], [2.579, 2.175, 15.61], [5.271, 6.189, 15.676], [1.372, 7.719, 16.295], [6.761, 3.704, 16.308], [4.072, 11.752, 16.29], [1.393, 4.764, 16.371], [4.004, 8.776, 16.387], [6.735, 0.74, 16.337], [4.054, 4.112, 17.21], [6.681, 8.129, 17.169], [1.373, 0.112, 17.117], [3.284, 6.486, 17.137], [5.957, 10.496, 17.112], [0.646, 2.488, 17.142], [5.936, 5.491, 17.822], [0.568, 9.514, 17.754], [3.259, 1.513, 17.787], [0.56, 6.526, 18.194], [3.241, 10.529, 18.164], [5.902, 2.537, 18.204], [2.328, 4.224, 18.845], [4.994, 8.238, 18.822], [7.675, 0.216, 18.785], [7.983, 4.204, 18.83], [2.641, 8.183, 18.808], [5.309, 0.208, 18.768], [6.732, 9.736, 19.564], [1.379, 1.71, 19.568], [4.049, 5.693, 19.655], [6.69, 6.721, 19.713], [1.36, 10.741, 19.623], [4.017, 2.708, 19.727], [1.357, 6.166, 20.43], [4.03, 10.17, 20.391], [6.694, 2.101, 20.409], [0.675, 8.485, 20.426], [3.309, 0.483, 20.465], [5.997, 4.436, 20.477]]}, "structure_relaxed_in_r2scan": {"lattice_angstrom": [[8.015, 0.0, 0.0], [0.0, 12.022, 0.0], [0.109, -3.526, 37.298]], "species": ["Si", "Si", "Si", "Si", "Si", "Si", "Rh", "Rh", "Rh", "Si", "Si", "Si", "Rh", "Rh", "Rh", "Rh", "Rh", "Rh", "Si", "Rh", "Si", "Rh", "Si", "Rh", "Si", "Si", "Si", "Zn", "Se", "Se", "Se", "Se", "Se", "Se", "Zn", "Zn", "Zn", "Zn", "Zn", "Se", "Se", "Se", "Se", "Se", "Se", "Zn", "Zn", "Zn", "Zn", "Zn", "Zn", "Se", "Se", "Se", "Se", "Se", "Se", "Zn", "Zn", "Zn", "Zn", "Zn", "Zn", "Se", "Se", "Se", "Se", "Se", "Se", "Zn", "Zn", "Zn", "Zn", "Zn", "Zn", "Se", "Se", "Se", "Se", "Se", "Se", "Zn", "Zn", "Zn", "Zn", "Zn", "Zn", "Se", "Se", "Se", "Se", "Se", "Se", "Zn", "Zn", "Zn", "Zn", "Zn", "Zn", "Se", "Se", "Se", "Se", "Se", "Se", "Zn", "Zn", "Zn", "Zn", "Zn", "Zn", "Se", "Se", "Se", "Se", "Se", "Se", "Zn", "Zn", "Zn", "Zn", "Zn", "Zn", "Se", "Se", "Se", "Se", "Se", "Se", "Rh", "Rh", "Rh", "Rh", "Rh", "Rh", "Rh", "Rh", "Rh", "Si", "Si", "Si", "Si", "Si", "Si", "Si", "Si", "Si", "Si", "Si", "Si", "Rh", "Rh", "Rh", "Rh", "Rh", "Rh", "Rh", "Rh", "Rh", "Rh", "Rh", "Rh", "Si", "Si", "Si", "Si", "Si", "Si", "Si", "Si", "Si", "Si", "Si", "Si", "Rh", "Rh", "Rh", "Rh", "Rh", "Rh", "Rh", "Rh", "Rh", "Rh", "Rh", "Rh", "Si", "Si", "Si"], "cartesian_positions_angstrom": [[5.929, 3.118, -16.374], [3.214, 11.116, -16.348], [0.534, 7.029, -16.291], [5.925, 12.039, -15.933], [3.336, 7.982, -15.728], [0.641, 4.047, -15.83], [7.869, 1.69, -15.373], [5.218, 9.635, -15.202], [2.502, 5.66, -15.185], [7.707, 9.768, -15.164], [2.316, 1.692, -15.151], [4.935, 5.667, -14.965], [4.086, 3.254, -14.64], [6.756, 7.172, -14.601], [1.445, 11.359, -14.607], [6.747, 4.152, -14.423], [4.078, 12.207, -14.461], [1.387, 8.236, -14.452], [5.881, 1.884, -13.9], [6.787, 11.668, -13.749], [0.576, 5.926, -13.663], [4.11, 7.705, -13.356], [3.196, 10.043, -13.707], [1.379, 3.43, -13.58], [6.118, 8.836, -13.169], [0.578, 1.039, -13.187], [3.433, 3.798, -12.51], [1.043, 8.501, -11.923], [7.149, 10.191, -11.621], [4.027, 5.868, -11.488], [0.31, 2.371, -11.302], [3.379, 9.367, -11.454], [0.2, 6.265, -11.241], [4.014, 1.966, -11.177], [6.04, 5.982, -9.99], [5.562, 9.974, -9.772], [6.083, 2.066, -9.919], [2.153, 5.995, -9.738], [2.122, 1.889, -9.637], [5.952, 12.04, -8.532], [5.93, 7.95, -8.511], [6.108, 4.039, -8.495], [2.003, 8.066, -8.543], [1.975, 11.8, -8.594], [2.076, 3.985, -8.398], [8.064, 8.0, -7.137], [8.073, 11.971, -7.145], [3.875, -0.003, -7.12], [3.894, 7.988, -7.061], [4.09, 3.994, -7.032], [0.063, 4.011, -7.006], [4.015, 1.979, -5.66], [4.018, 5.998, -5.64], [4.01, 10.016, -5.669], [-0.004, 1.96, -5.68], [-0.006, 6.028, -5.652], [-0.014, 9.993, -5.679], [6.011, 10.018, -4.25], [6.011, 2.004, -4.25], [6.011, 6.011, -4.25], [2.004, 10.018, -4.25], [2.004, 2.004, -4.25], [2.004, 6.011, -4.25], [6.011, 12.022, -2.834], [6.011, 4.007, -2.834], [6.011, 8.014, -2.834], [2.004, 12.022, -2.834], [2.004, 4.007, -2.834], [2.004, 8.014, -2.834], [0.0, 8.014, -1.417], [0.0, 0.0, -1.417], [0.0, 4.007, -1.417], [4.007, 8.014, -1.417], [4.007, 0.0, -1.417], [4.007, 4.007, -1.417], [0.0, 10.018, 0.0], [0.0, 2.004, 0.0], [0.0, 6.011, 0.0], [4.007, 10.018, 0.0], [4.007, 2.004, 0.0], [4.007, 6.011, 0.0], [2.004, 6.011, 1.417], [2.004, 10.018, 1.417], [2.004, 2.004, 1.417], [6.011, 6.011, 1.417], [6.011, 10.018, 1.417], [6.011, 2.004, 1.417], [2.004, 8.014, 2.834], [2.004, 12.022, 2.834], [2.004, 4.007, 2.834], [6.011, 8.014, 2.834], [6.011, 12.022, 2.834], [6.011, 4.007, 2.834], [4.007, 4.007, 4.25], [4.007, 8.014, 4.25], [4.007, 0.0, 4.25], [0.0, 4.007, 4.25], [0.0, 8.014, 4.25], [0.0, 0.0, 4.25], [4.003, 6.007, 5.684], [4.016, 10.018, 5.673], [3.981, 2.007, 5.677], [-0.015, 6.014, 5.674], [-0.01, 10.023, 5.659], [-0.03, 1.992, 5.664], [1.988, 10.039, 7.056], [1.966, 1.978, 7.08], [5.987, 2.017, 7.084], [6.02, 10.005, 7.092], [1.99, 6.025, 7.091], [6.001, 6.003, 7.107], [1.81, 3.988, 8.465], [2.097, 8.062, 8.474], [5.957, 0.004, 8.502], [6.124, 8.01, 8.53], [2.015, 12.004, 8.525], [5.962, 3.994, 8.544], [3.861, 3.928, 9.781], [7.967, 0.02, 9.87], [0.143, 7.949, 9.942], [4.126, 8.075, 9.935], [4.018, 11.91, 10.03], [7.919, 4.014, 10.078], [3.602, 5.996, 10.979], [3.486, 1.96, 11.222], [0.356, 10.051, 11.207], [7.684, 1.966, 11.399], [4.579, 9.966, 11.469], [0.118, 6.041, 11.484], [1.538, 1.886, 12.989], [6.636, 9.873, 13.012], [4.071, 5.811, 13.26], [6.685, 6.66, 13.399], [1.416, 10.77, 13.384], [4.218, 2.68, 13.463], [1.331, 6.265, 13.754], [6.946, 2.131, 13.799], [4.075, 10.148, 13.864], [0.459, 8.497, 13.933], [5.925, 4.405, 13.941], [3.204, 0.412, 13.957], [6.074, 11.739, 14.329], [0.796, 3.708, 14.327], [3.306, 7.696, 14.367], [5.917, 8.487, 14.833], [0.687, 0.523, 14.822], [3.396, 4.42, 14.945], [7.696, 6.213, 15.523], [5.097, 2.218, 15.562], [2.324, 10.252, 15.539], [7.836, 10.21, 15.539], [2.561, 2.185, 15.605], [5.254, 6.19, 15.651], [1.484, 7.788, 16.165], [6.88, 3.77, 16.185], [4.213, 11.823, 16.161], [1.509, 4.847, 16.42], [4.131, 8.863, 16.442], [6.878, 0.842, 16.429], [4.176, 4.01, 17.214], [6.81, 8.021, 17.141], [1.512, -0.018, 17.111], [3.334, 6.496, 17.162], [6.018, 10.5, 17.109], [0.704, 2.483, 17.142], [6.016, 5.522, 17.803], [0.671, 9.58, 17.719], [3.345, 1.562, 17.782], [0.619, 6.566, 18.14], [3.33, 10.596, 18.129], [5.988, 2.573, 18.17], [2.374, 4.245, 18.829], [5.04, 8.256, 18.775], [7.73, 0.242, 18.76], [7.952, 4.233, 18.774], [2.598, 8.257, 18.737], [5.262, 0.254, 18.724], [6.838, 9.832, 19.376], [1.488, 1.804, 19.44], [4.13, 5.798, 19.51], [6.757, 6.785, 19.756], [1.485, 10.861, 19.708], [4.125, 2.813, 19.822], [1.447, 6.149, 20.349], [4.165, 10.112, 20.333], [6.803, 2.032, 20.352], [0.679, 8.499, 20.334], [3.359, 0.494, 20.406], [6.006, 4.433, 20.421]]}}, {"contact_face": "(100)", "contact_strains_percent": [-4.3, -4.3], "area_angstrom2": 80.3, "formula": "Rh48Se40Si48Zn41", "electron_barrier_eV": 1.2, "hole_barrier_eV": 1.09, "interface_energy_J_per_m2": 1.62, "rough_electron_barriers_at_the_semiconductors_upper_and_lower_faces_from_the_field_in_its_middle_eV": [1.38, 1.02], "k_mesh": [4, 4, 1], "largest_force_eV_per_angstrom": 0.053, "relaxation_settled": true, "thickest_mixed_layer_angstrom": 0.0, "contact_atoms": 96, "contact_atoms_over_3.6_angstrom_from_the_semiconductors": 71, "structure_from_the_learned_potential": {"lattice_angstrom": [[4.007, 8.015, 0.0], [-8.015, 4.007, 0.0], [0.645, -4.671, 39.223]], "species": ["Si", "Si", "Si", "Si", "Rh", "Rh", "Rh", "Rh", "Rh", "Rh", "Rh", "Rh", "Si", "Si", "Si", "Si", "Si", "Si", "Si", "Rh", "Si", "Rh", "Rh", "Rh", "Zn", "Zn", "Zn", "Se", "Se", "Se", "Se", "Se", "Zn", "Zn", "Zn", "Zn", "Zn", "Se", "Se", "Se", "Se", "Se", "Zn", "Zn", "Zn", "Zn", "Zn", "Se", "Se", "Se", "Se", "Se", "Zn", "Zn", "Zn", "Zn", "Zn", "Se", "Se", "Se", "Se", "Se", "Zn", "Zn", "Zn", "Zn", "Zn", "Se", "Se", "Se", "Se", "Se", "Zn", "Zn", "Zn", "Zn", "Zn", "Se", "Se", "Se", "Se", "Se", "Zn", "Zn", "Zn", "Zn", "Zn", "Se", "Se", "Se", "Se", "Se", "Zn", "Zn", "Zn", "Zn", "Zn", "Se", "Se", "Se", "Se", "Se", "Zn", "Zn", "Zn", "Rh", "Rh", "Rh", "Rh", "Si", "Si", "Si", "Si", "Si", "Si", "Si", "Si", "Rh", "Rh", "Rh", "Rh", "Rh", "Rh", "Rh", "Rh", "Si", "Si", "Si", "Si", "Si", "Si", "Si", "Si", "Rh", "Rh", "Rh", "Rh", "Rh", "Rh", "Rh", "Rh", "Si", "Si", "Si", "Si", "Si", "Si", "Si", "Si", "Rh", "Rh", "Rh", "Rh", "Rh", "Rh", "Rh", "Rh", "Si", "Si", "Si", "Si", "Si", "Si", "Si", "Si", "Rh", "Rh", "Rh", "Rh", "Rh", "Rh", "Rh", "Rh", "Si", "Si", "Si", "Si"], "cartesian_positions_angstrom": [[-3.994, 11.51, -16.791], [-1.997, 5.504, -16.789], [-5.969, 7.531, -16.731], [0.008, 9.527, -16.712], [-4.19, 9.077, -16.587], [-0.222, 7.058, -16.541], [-2.229, 3.032, -16.522], [-6.22, 5.002, -16.456], [0.232, 3.066, -15.199], [2.315, 7.084, -15.167], [-3.688, 5.08, -15.159], [-1.775, 9.068, -15.134], [0.457, 5.429, -14.916], [-5.632, 3.373, -14.753], [-3.451, 7.404, -14.773], [-1.502, 1.384, -14.74], [0.254, 8.067, -14.304], [-5.725, 6.077, -14.288], [-1.77, 4.025, -14.264], [-5.536, 8.405, -14.219], [-3.807, 10.113, -14.107], [-3.519, 2.394, -14.01], [-1.381, 6.41, -13.873], [-7.456, 4.563, -13.82], [-4.5, 4.298, -12.578], [0.642, 3.973, -12.495], [-4.37, 7.974, -12.114], [-0.148, 6.073, -11.485], [0.074, 1.839, -11.474], [-3.958, 2.088, -11.472], [-3.934, 10.161, -11.311], [-4.019, 5.963, -10.971], [-1.958, 2.03, -10.08], [1.956, 6.118, -10.036], [-1.941, 10.008, -9.963], [-1.856, 5.944, -9.79], [-6.161, 5.952, -9.792], [1.983, 8.064, -8.561], [1.95, 4.075, -8.559], [-1.973, 8.025, -8.502], [-1.965, 3.924, -8.471], [-6.013, 3.944, -8.438], [-4.029, 8.028, -7.135], [3.968, 7.991, -7.089], [0.018, 8.029, -7.083], [-3.988, 4.005, -7.066], [0.02, 4.007, -7.052], [0.005, 10.016, -5.651], [-4.006, 6.03, -5.686], [-4.02, 10.002, -5.671], [0.004, 1.986, -5.665], [0.002, 6.023, -5.663], [2.004, 6.011, -4.25], [-2.004, 2.004, -4.25], [-2.004, 6.011, -4.25], [-2.004, 10.018, -4.25], [-6.011, 6.011, -4.25], [2.004, 8.014, -2.834], [-2.004, 4.007, -2.834], [-2.004, 8.014, -2.834], [-6.011, 4.007, -2.834], [-6.011, 8.014, -2.834], [-4.007, 8.014, -1.417], [0.0, 0.0, -1.417], [0.0, 4.007, -1.417], [0.0, 8.014, -1.417], [-4.007, 4.007, -1.417], [-4.007, 10.018, 0.0], [0.0, 2.004, 0.0], [0.0, 6.011, 0.0], [0.0, 10.018, 0.0], [-4.007, 6.011, 0.0], [-2.004, 6.011, 1.417], [-2.004, 10.018, 1.417], [-6.011, 6.011, 1.417], [2.004, 6.011, 1.417], [-2.004, 2.004, 1.417], [-2.004, 8.014, 2.834], [-6.011, 4.007, 2.834], [-6.011, 8.014, 2.834], [2.004, 8.014, 2.834], [-2.004, 4.007, 2.834], [0.0, 4.007, 4.25], [0.0, 8.014, 4.25], [-4.007, 4.007, 4.25], [-4.007, 8.014, 4.25], [0.0, 0.0, 4.25], [0.042, 6.011, 5.664], [-0.054, 10.021, 5.664], [-4.092, 6.015, 5.69], [-4.014, 10.015, 5.652], [0.09, 1.995, 5.659], [-1.969, 1.874, 6.939], [-2.021, 6.183, 6.974], [2.041, 6.066, 7.136], [-2.066, 9.986, 7.136], [-6.034, 5.984, 7.278], [-2.024, 4.017, 8.175], [2.225, 8.034, 8.481], [-2.144, 8.028, 8.534], [-5.941, 8.026, 8.669], [-6.072, 3.946, 8.742], [0.04, 8.451, 9.337], [-0.104, 4.347, 9.591], [-3.842, 3.491, 9.693], [-7.312, 3.726, 11.057], [-5.38, 7.769, 11.195], [-1.282, 5.808, 11.35], [-3.375, 1.79, 11.47], [-3.617, 9.397, 11.434], [-5.629, 5.439, 11.495], [-1.617, 3.399, 11.598], [0.426, 7.42, 11.656], [-3.37, 6.859, 12.016], [-1.301, 0.762, 12.056], [-5.417, 2.831, 12.068], [0.699, 4.833, 12.127], [-3.636, 4.433, 12.406], [0.408, 2.355, 12.428], [2.463, 6.394, 12.464], [-1.634, 8.397, 12.5], [-5.072, 6.408, 13.772], [-3.058, 10.433, 13.794], [-1.082, 4.351, 13.829], [0.918, 8.348, 13.887], [-2.929, 2.693, 13.988], [-0.92, 6.698, 14.029], [-4.888, 8.729, 14.034], [-6.911, 4.742, 14.058], [0.883, 3.335, 14.726], [-3.131, 5.352, 14.713], [2.891, 7.342, 14.742], [-1.144, 9.362, 14.744], [-4.906, 3.821, 15.007], [-0.902, 1.802, 15.02], [-2.92, 7.817, 15.028], [1.109, 5.788, 15.015], [-5.428, 7.791, 16.363], [-1.416, 5.793, 16.361], [-7.422, 3.796, 16.365], [-3.422, 1.801, 16.368], [-5.574, 5.456, 16.63], [-1.57, 3.456, 16.618], [-3.575, 9.465, 16.629], [0.436, 7.468, 16.595], [-3.351, 6.84, 17.3], [0.657, 4.844, 17.302], [-5.354, 2.842, 17.302], [-1.348, 0.838, 17.296], [0.439, 2.361, 17.59], [-3.57, 4.367, 17.585], [2.441, 6.369, 17.576], [-1.564, 8.366, 17.58], [-5.058, 6.391, 18.931], [-1.059, 4.385, 18.925], [-3.063, 10.395, 18.917], [0.949, 8.392, 18.914], [-6.918, 4.722, 19.2], [-2.912, 2.717, 19.197], [-4.912, 8.732, 19.206], [-0.903, 6.727, 19.203], [0.87, 3.336, 19.88], [-3.136, 5.333, 19.897], [2.874, 7.338, 19.877], [-1.129, 9.346, 19.862], [-4.92, 3.8, 20.136], [-0.915, 1.801, 20.142], [-2.908, 7.826, 20.157], [1.101, 5.812, 20.139], [-5.431, 7.8, 21.495], [-1.391, 5.797, 21.485], [-7.428, 3.789, 21.49], [-3.44, 1.772, 21.485], [-5.577, 5.451, 21.762], [-1.573, 3.451, 21.76], [-3.576, 9.447, 21.789], [0.424, 7.445, 21.781]]}, "structure_relaxed_in_r2scan": {"lattice_angstrom": [[4.007, 8.015, 0.0], [-8.015, 4.007, 0.0], [0.681, -4.685, 39.129]], "species": ["Si", "Si", "Si", "Si", "Rh", "Rh", "Rh", "Rh", "Rh", "Rh", "Rh", "Rh", "Si", "Si", "Si", "Si", "Si", "Si", "Si", "Rh", "Si", "Rh", "Rh", "Rh", "Zn", "Zn", "Zn", "Se", "Se", "Se", "Se", "Se", "Zn", "Zn", "Zn", "Zn", "Zn", "Se", "Se", "Se", "Se", "Se", "Zn", "Zn", "Zn", "Zn", "Zn", "Se", "Se", "Se", "Se", "Se", "Zn", "Zn", "Zn", "Zn", "Zn", "Se", "Se", "Se", "Se", "Se", "Zn", "Zn", "Zn", "Zn", "Zn", "Se", "Se", "Se", "Se", "Se", "Zn", "Zn", "Zn", "Zn", "Zn", "Se", "Se", "Se", "Se", "Se", "Zn", "Zn", "Zn", "Zn", "Zn", "Se", "Se", "Se", "Se", "Se", "Zn", "Zn", "Zn", "Zn", "Zn", "Se", "Se", "Se", "Se", "Se", "Zn", "Zn", "Zn", "Rh", "Rh", "Rh", "Rh", "Si", "Si", "Si", "Si", "Si", "Si", "Si", "Si", "Rh", "Rh", "Rh", "Rh", "Rh", "Rh", "Rh", "Rh", "Si", "Si", "Si", "Si", "Si", "Si", "Si", "Si", "Rh", "Rh", "Rh", "Rh", "Rh", "Rh", "Rh", "Rh", "Si", "Si", "Si", "Si", "Si", "Si", "Si", "Si", "Rh", "Rh", "Rh", "Rh", "Rh", "Rh", "Rh", "Rh", "Si", "Si", "Si", "Si", "Si", "Si", "Si", "Si", "Rh", "Rh", "Rh", "Rh", "Rh", "Rh", "Rh", "Rh", "Si", "Si", "Si", "Si"], "cartesian_positions_angstrom": [[-4.015, 11.565, -16.706], [-2.031, 5.557, -16.743], [-6.005, 7.575, -16.708], [-0.026, 9.572, -16.676], [-4.237, 9.121, -16.562], [-0.265, 7.133, -16.55], [-2.272, 3.095, -16.504], [-6.247, 5.092, -16.481], [0.189, 3.069, -15.181], [2.262, 7.066, -15.143], [-3.733, 5.083, -15.11], [-1.827, 9.06, -15.115], [0.435, 5.411, -15.011], [-5.635, 3.369, -14.84], [-3.489, 7.411, -14.769], [-1.518, 1.371, -14.798], [0.218, 8.058, -14.3], [-5.776, 6.092, -14.284], [-1.798, 4.022, -14.242], [-5.568, 8.405, -14.204], [-3.84, 10.112, -14.025], [-3.543, 2.369, -14.058], [-1.394, 6.398, -13.903], [-7.48, 4.532, -13.917], [-4.296, 4.314, -12.591], [0.643, 3.875, -12.479], [-4.422, 7.979, -12.085], [-0.12, 6.003, -11.511], [0.089, 1.76, -11.461], [-3.934, 2.1, -11.465], [-3.904, 10.159, -11.299], [-3.999, 5.978, -10.945], [-1.931, 2.028, -10.072], [1.954, 6.123, -10.058], [-1.891, 10.01, -9.962], [-1.82, 5.935, -9.791], [-6.162, 5.943, -9.765], [1.989, 8.052, -8.566], [1.958, 4.082, -8.565], [-1.953, 8.022, -8.513], [-1.951, 3.92, -8.469], [-5.998, 3.934, -8.426], [-4.018, 8.027, -7.15], [3.972, 7.98, -7.09], [0.026, 8.026, -7.08], [-3.972, 4.007, -7.06], [0.032, 4.004, -7.048], [0.008, 10.016, -5.654], [-4.003, 6.035, -5.693], [-4.018, 9.995, -5.676], [0.007, 1.98, -5.671], [0.004, 6.02, -5.665], [2.004, 6.011, -4.25], [-2.004, 2.004, -4.25], [-2.004, 6.011, -4.25], [-2.004, 10.018, -4.25], [-6.011, 6.011, -4.25], [2.004, 8.014, -2.834], [-2.004, 4.007, -2.834], [-2.004, 8.014, -2.834], [-6.011, 4.007, -2.834], [-6.011, 8.014, -2.834], [-4.007, 8.014, -1.417], [0.0, 0.0, -1.417], [0.0, 4.007, -1.417], [0.0, 8.014, -1.417], [-4.007, 4.007, -1.417], [-4.007, 10.018, 0.0], [0.0, 2.004, 0.0], [0.0, 6.011, 0.0], [0.0, 10.018, 0.0], [-4.007, 6.011, 0.0], [-2.004, 6.011, 1.417], [-2.004, 10.018, 1.417], [-6.011, 6.011, 1.417], [2.004, 6.011, 1.417], [-2.004, 2.004, 1.417], [-2.004, 8.014, 2.834], [-6.011, 4.007, 2.834], [-6.011, 8.014, 2.834], [2.004, 8.014, 2.834], [-2.004, 4.007, 2.834], [0.0, 4.007, 4.25], [0.0, 8.014, 4.25], [-4.007, 4.007, 4.25], [-4.007, 8.014, 4.25], [0.0, 0.0, 4.25], [0.061, 6.01, 5.666], [-0.032, 10.019, 5.666], [-4.09, 6.017, 5.69], [-3.994, 10.011, 5.648], [0.115, 1.994, 5.656], [-1.937, 1.857, 6.933], [-2.011, 6.196, 6.954], [2.069, 6.039, 7.135], [-2.05, 9.966, 7.126], [-6.021, 5.978, 7.302], [-1.99, 4.021, 8.146], [2.278, 8.013, 8.464], [-2.095, 8.018, 8.537], [-5.907, 8.018, 8.707], [-6.019, 3.921, 8.762], [0.097, 8.514, 9.323], [-0.078, 4.435, 9.563], [-3.773, 3.48, 9.684], [-7.324, 3.724, 11.031], [-5.381, 7.762, 11.26], [-1.273, 5.774, 11.362], [-3.412, 1.783, 11.495], [-3.625, 9.406, 11.447], [-5.67, 5.434, 11.49], [-1.647, 3.381, 11.606], [0.412, 7.414, 11.63], [-3.36, 6.84, 12.064], [-1.315, 0.764, 12.044], [-5.454, 2.837, 12.147], [0.697, 4.825, 12.224], [-3.667, 4.433, 12.383], [0.381, 2.344, 12.446], [2.461, 6.418, 12.471], [-1.642, 8.394, 12.501], [-5.127, 6.366, 13.775], [-3.097, 10.395, 13.839], [-1.151, 4.32, 13.857], [0.873, 8.328, 13.889], [-2.968, 2.677, 13.992], [-0.955, 6.677, 14.021], [-4.921, 8.695, 14.005], [-6.959, 4.715, 14.078], [0.845, 3.307, 14.754], [-3.178, 5.323, 14.753], [2.849, 7.318, 14.784], [-1.166, 9.329, 14.79], [-4.943, 3.787, 14.999], [-0.945, 1.765, 15.018], [-2.953, 7.778, 15.006], [1.068, 5.752, 14.974], [-5.418, 7.82, 16.373], [-1.402, 5.827, 16.381], [-7.411, 3.817, 16.393], [-3.415, 1.828, 16.397], [-5.591, 5.482, 16.596], [-1.59, 3.488, 16.572], [-3.591, 9.483, 16.595], [0.417, 7.489, 16.554], [-3.361, 6.865, 17.321], [0.648, 4.863, 17.32], [-5.36, 2.866, 17.34], [-1.357, 0.858, 17.328], [0.417, 2.413, 17.534], [-3.59, 4.423, 17.534], [2.414, 6.412, 17.522], [-1.589, 8.418, 17.536], [-5.117, 6.367, 18.932], [-1.115, 4.359, 18.925], [-3.125, 10.366, 18.93], [0.891, 8.356, 18.918], [-6.943, 4.701, 19.115], [-2.936, 2.691, 19.101], [-4.939, 8.713, 19.128], [-0.929, 6.704, 19.122], [0.838, 3.314, 19.869], [-3.165, 5.316, 19.885], [2.842, 7.318, 19.867], [-1.162, 9.321, 19.858], [-4.936, 3.756, 20.054], [-0.934, 1.757, 20.054], [-2.93, 7.778, 20.082], [1.08, 5.764, 20.07], [-5.412, 7.834, 21.463], [-1.39, 5.836, 21.465], [-7.415, 3.836, 21.459], [-3.415, 1.807, 21.442], [-5.567, 5.484, 21.653], [-1.585, 3.486, 21.647], [-3.582, 9.488, 21.669], [0.43, 7.478, 21.673]]}}, {"contact_face": "(100)", "contact_strains_percent": [-4.3, -4.3], "area_angstrom2": 80.3, "formula": "Rh50Se40Si48Zn36", "electron_barrier_eV": 1.27, "hole_barrier_eV": 1.02, "interface_energy_J_per_m2": 1.56, "rough_electron_barriers_at_the_semiconductors_upper_and_lower_faces_from_the_field_in_its_middle_eV": [1.22, 1.33], "k_mesh": [4, 4, 1], "largest_force_eV_per_angstrom": 0.086, "relaxation_settled": true, "thickest_mixed_layer_angstrom": 0.0, "contact_atoms": 98, "contact_atoms_over_3.6_angstrom_from_the_semiconductors": 72, "structure_from_the_learned_potential": {"lattice_angstrom": [[4.007, 8.015, 0.0], [-8.015, 4.007, 0.0], [3.894, -0.097, 38.208]], "species": ["Si", "Si", "Si", "Si", "Rh", "Rh", "Rh", "Rh", "Rh", "Rh", "Rh", "Rh", "Si", "Si", "Si", "Si", "Si", "Si", "Si", "Rh", "Rh", "Rh", "Rh", "Si", "Rh", "Rh", "Se", "Se", "Se", "Se", "Se", "Zn", "Zn", "Zn", "Zn", "Zn", "Se", "Se", "Se", "Se", "Se", "Zn", "Zn", "Zn", "Zn", "Zn", "Se", "Se", "Se", "Se", "Se", "Zn", "Zn", "Zn", "Zn", "Zn", "Se", "Se", "Se", "Se", "Se", "Zn", "Zn", "Zn", "Zn", "Zn", "Se", "Se", "Se", "Se", "Se", "Zn", "Zn", "Zn", "Zn", "Zn", "Se", "Se", "Se", "Se", "Se", "Zn", "Zn", "Zn", "Zn", "Zn", "Se", "Se", "Se", "Se", "Se", "Zn", "Zn", "Zn", "Zn", "Zn", "Se", "Se", "Se", "Se", "Se", "Zn", "Si", "Rh", "Rh", "Rh", "Si", "Rh", "Si", "Si", "Si", "Si", "Si", "Si", "Rh", "Rh", "Rh", "Rh", "Rh", "Rh", "Rh", "Rh", "Si", "Si", "Si", "Si", "Si", "Si", "Si", "Si", "Rh", "Rh", "Rh", "Rh", "Rh", "Rh", "Rh", "Rh", "Si", "Si", "Si", "Si", "Si", "Si", "Si", "Si", "Rh", "Rh", "Rh", "Rh", "Rh", "Rh", "Rh", "Rh", "Si", "Si", "Si", "Si", "Si", "Si", "Si", "Si", "Rh", "Rh", "Rh", "Rh", "Rh", "Rh", "Rh", "Rh", "Si", "Si", "Si", "Si"], "cartesian_positions_angstrom": [[0.029, 2.953, -16.394], [1.979, 6.977, -16.382], [-3.997, 4.955, -16.334], [-1.993, 9.029, -16.187], [0.459, 8.731, -16.187], [-3.567, 10.772, -16.174], [-1.499, 4.691, -16.12], [-5.51, 6.74, -16.144], [0.445, 1.226, -14.847], [2.415, 5.24, -14.823], [-1.545, 7.152, -14.792], [-3.547, 3.181, -14.782], [-3.84, 7.398, -14.479], [-1.934, 1.396, -14.476], [0.093, 5.375, -14.297], [-5.875, 3.425, -14.363], [-2.488, 5.116, -13.874], [3.284, 7.228, -13.888], [1.47, 3.197, -13.847], [-2.812, 9.436, -13.739], [0.926, 7.488, -13.656], [-4.853, 5.425, -13.597], [-0.889, 3.356, -13.541], [-0.484, 9.334, -13.356], [-4.797, 7.879, -12.435], [-7.205, 3.841, -12.402], [0.228, 6.174, -11.526], [-0.122, 1.964, -11.43], [-4.099, 5.895, -11.267], [-4.067, 2.289, -11.237], [-3.871, 9.838, -11.194], [-1.802, 6.067, -10.145], [-2.053, 1.922, -9.947], [-6.163, 6.062, -9.921], [1.99, 6.037, -9.924], [-1.882, 9.944, -9.745], [-1.968, 4.048, -8.621], [1.984, 4.031, -8.49], [-6.049, 4.038, -8.477], [-1.988, 7.903, -8.472], [2.022, 8.006, -8.464], [-3.97, 4.04, -7.152], [-0.042, 4.02, -7.104], [-4.014, 7.988, -7.084], [0.015, 8.002, -7.057], [-8.012, 4.012, -7.036], [0.004, 10.045, -5.693], [-4.006, 5.996, -5.664], [-4.006, 9.998, -5.661], [-0.007, 2.026, -5.658], [-0.0, 6.0, -5.648], [2.004, 6.011, -4.25], [-2.004, 2.004, -4.25], [-2.004, 6.011, -4.25], [-2.004, 10.018, -4.25], [-6.011, 6.011, -4.25], [2.004, 8.014, -2.834], [-2.004, 4.007, -2.834], [-2.004, 8.014, -2.834], [-6.011, 4.007, -2.834], [-6.011, 8.014, -2.834], [-4.007, 8.014, -1.417], [0.0, 0.0, -1.417], [0.0, 4.007, -1.417], [0.0, 8.014, -1.417], [-4.007, 4.007, -1.417], [-4.007, 10.018, 0.0], [0.0, 2.004, 0.0], [0.0, 6.011, 0.0], [0.0, 10.018, 0.0], [-4.007, 6.011, 0.0], [-2.004, 6.011, 1.417], [-2.004, 10.018, 1.417], [-6.011, 6.011, 1.417], [2.004, 6.011, 1.417], [-2.004, 2.004, 1.417], [-2.004, 8.014, 2.834], [-6.011, 4.007, 2.834], [-6.011, 8.014, 2.834], [2.004, 8.014, 2.834], [-2.004, 4.007, 2.834], [0.0, 4.007, 4.25], [0.0, 8.014, 4.25], [-4.007, 4.007, 4.25], [-4.007, 8.014, 4.25], [0.0, 0.0, 4.25], [-0.032, 6.012, 5.682], [-0.058, 10.026, 5.649], [-3.886, 6.01, 5.669], [-4.026, 10.02, 5.681], [-0.096, 1.992, 5.68], [-5.991, 6.074, 6.905], [-2.031, 10.109, 7.11], [1.956, 5.88, 7.088], [-2.161, 1.982, 7.139], [-1.932, 6.144, 7.252], [-5.911, 4.171, 8.409], [1.844, 7.851, 8.484], [-5.732, 7.878, 8.424], [-1.807, 3.966, 8.562], [-1.947, 8.254, 8.621], [-0.052, 0.681, 9.336], [-6.552, 6.877, 10.436], [-0.909, 2.849, 10.705], [-5.13, 4.866, 10.752], [1.012, 6.951, 10.772], [-2.753, 4.559, 10.756], [-3.092, 8.847, 10.861], [-0.719, 8.574, 10.817], [-4.662, 10.578, 11.077], [-4.164, 6.841, 11.561], [-0.08, 4.874, 11.588], [-2.103, 10.867, 11.617], [1.927, 8.918, 11.656], [-1.681, 6.562, 11.836], [-3.673, 2.594, 11.815], [-7.707, 4.615, 11.902], [-5.729, 8.61, 11.928], [-3.639, 5.104, 13.214], [0.356, 3.117, 13.296], [-1.592, 9.094, 13.263], [2.389, 7.104, 13.303], [-5.961, 5.322, 13.344], [0.049, 7.272, 13.368], [-3.931, 9.274, 13.383], [-1.962, 3.29, 13.369], [-4.591, 3.068, 14.137], [-2.598, 7.06, 14.136], [-0.581, 1.062, 14.19], [1.404, 5.05, 14.196], [-5.051, 7.288, 14.41], [-3.041, 11.303, 14.39], [-1.076, 5.292, 14.411], [0.96, 9.309, 14.395], [-5.066, 4.785, 15.76], [-3.065, 8.797, 15.766], [-1.071, 2.788, 15.782], [0.929, 6.795, 15.773], [-6.737, 6.631, 15.991], [-4.733, 10.643, 15.98], [-2.729, 4.628, 16.01], [-0.722, 8.639, 15.985], [-4.113, 6.858, 16.697], [-2.111, 10.865, 16.692], [-0.113, 4.854, 16.704], [1.891, 8.858, 16.697], [-7.649, 4.629, 16.959], [-5.644, 8.641, 16.961], [-3.64, 2.624, 16.971], [-1.632, 6.639, 16.971], [-3.647, 5.141, 18.304], [-1.643, 9.15, 18.306], [0.36, 3.135, 18.306], [2.36, 7.146, 18.307], [-5.992, 5.293, 18.567], [-3.988, 9.303, 18.569], [-1.982, 3.284, 18.582], [0.022, 7.3, 18.594], [-4.596, 3.053, 19.281], [-2.595, 7.065, 19.262], [-0.599, 1.053, 19.285], [1.409, 5.069, 19.267], [-5.08, 7.3, 19.507], [-3.073, 11.3, 19.501], [-1.066, 5.29, 19.518], [0.939, 9.295, 19.525], [-5.069, 4.8, 20.839], [-3.054, 8.791, 20.842], [-1.059, 2.788, 20.872], [0.961, 6.78, 20.885], [-6.729, 6.634, 21.145], [-4.723, 10.632, 21.159], [-2.711, 4.632, 21.142], [-0.694, 8.647, 21.148]]}, "structure_relaxed_in_r2scan": {"lattice_angstrom": [[4.007, 8.015, 0.0], [-8.015, 4.007, 0.0], [3.863, -0.098, 38.171]], "species": ["Si", "Si", "Si", "Si", "Rh", "Rh", "Rh", "Rh", "Rh", "Rh", "Rh", "Rh", "Si", "Si", "Si", "Si", "Si", "Si", "Si", "Rh", "Rh", "Rh", "Rh", "Si", "Rh", "Rh", "Se", "Se", "Se", "Se", "Se", "Zn", "Zn", "Zn", "Zn", "Zn", "Se", "Se", "Se", "Se", "Se", "Zn", "Zn", "Zn", "Zn", "Zn", "Se", "Se", "Se", "Se", "Se", "Zn", "Zn", "Zn", "Zn", "Zn", "Se", "Se", "Se", "Se", "Se", "Zn", "Zn", "Zn", "Zn", "Zn", "Se", "Se", "Se", "Se", "Se", "Zn", "Zn", "Zn", "Zn", "Zn", "Se", "Se", "Se", "Se", "Se", "Zn", "Zn", "Zn", "Zn", "Zn", "Se", "Se", "Se", "Se", "Se", "Zn", "Zn", "Zn", "Zn", "Zn", "Se", "Se", "Se", "Se", "Se", "Zn", "Si", "Rh", "Rh", "Rh", "Si", "Rh", "Si", "Si", "Si", "Si", "Si", "Si", "Rh", "Rh", "Rh", "Rh", "Rh", "Rh", "Rh", "Rh", "Si", "Si", "Si", "Si", "Si", "Si", "Si", "Si", "Rh", "Rh", "Rh", "Rh", "Rh", "Rh", "Rh", "Rh", "Si", "Si", "Si", "Si", "Si", "Si", "Si", "Si", "Rh", "Rh", "Rh", "Rh", "Rh", "Rh", "Rh", "Rh", "Si", "Si", "Si", "Si", "Si", "Si", "Si", "Si", "Rh", "Rh", "Rh", "Rh", "Rh", "Rh", "Rh", "Rh", "Si", "Si", "Si", "Si"], "cartesian_positions_angstrom": [[0.034, 2.971, -16.37], [1.982, 6.991, -16.376], [-3.993, 4.952, -16.335], [-1.998, 9.042, -16.173], [0.44, 8.735, -16.175], [-3.574, 10.775, -16.172], [-1.517, 4.696, -16.117], [-5.506, 6.728, -16.124], [0.475, 1.222, -14.849], [2.427, 5.241, -14.839], [-1.528, 7.172, -14.775], [-3.537, 3.182, -14.79], [-3.832, 7.397, -14.446], [-1.907, 1.4, -14.514], [0.113, 5.398, -14.262], [-5.858, 3.416, -14.326], [-2.479, 5.122, -13.881], [3.334, 7.231, -13.918], [1.479, 3.208, -13.834], [-2.848, 9.45, -13.731], [0.99, 7.496, -13.661], [-4.833, 5.425, -13.578], [-0.875, 3.37, -13.606], [-0.513, 9.279, -13.415], [-4.82, 7.884, -12.426], [-7.212, 3.875, -12.413], [0.215, 6.17, -11.517], [-0.107, 2.006, -11.403], [-4.127, 5.91, -11.227], [-4.085, 2.262, -11.275], [-3.862, 9.86, -11.19], [-1.819, 6.068, -10.128], [-2.067, 1.924, -9.967], [-6.184, 6.044, -9.877], [2.001, 6.026, -9.923], [-1.887, 9.935, -9.748], [-1.983, 4.04, -8.623], [1.986, 4.03, -8.476], [-6.052, 4.016, -8.46], [-1.983, 7.902, -8.459], [2.016, 8.005, -8.474], [-3.97, 4.037, -7.149], [-0.051, 4.015, -7.11], [-4.013, 7.987, -7.078], [0.019, 7.997, -7.052], [-8.022, 4.006, -7.035], [0.005, 10.041, -5.692], [-4.006, 5.994, -5.661], [-4.007, 9.997, -5.66], [-0.008, 2.023, -5.66], [-0.001, 5.994, -5.65], [2.004, 6.011, -4.25], [-2.004, 2.004, -4.25], [-2.004, 6.011, -4.25], [-2.004, 10.018, -4.25], [-6.011, 6.011, -4.25], [2.004, 8.014, -2.834], [-2.004, 4.007, -2.834], [-2.004, 8.014, -2.834], [-6.011, 4.007, -2.834], [-6.011, 8.014, -2.834], [-4.007, 8.014, -1.417], [0.0, 0.0, -1.417], [0.0, 4.007, -1.417], [0.0, 8.014, -1.417], [-4.007, 4.007, -1.417], [-4.007, 10.018, 0.0], [0.0, 2.004, 0.0], [0.0, 6.011, 0.0], [0.0, 10.018, 0.0], [-4.007, 6.011, 0.0], [-2.004, 6.011, 1.417], [-2.004, 10.018, 1.417], [-6.011, 6.011, 1.417], [2.004, 6.011, 1.417], [-2.004, 2.004, 1.417], [-2.004, 8.014, 2.834], [-6.011, 4.007, 2.834], [-6.011, 8.014, 2.834], [2.004, 8.014, 2.834], [-2.004, 4.007, 2.834], [0.0, 4.007, 4.25], [0.0, 8.014, 4.25], [-4.007, 4.007, 4.25], [-4.007, 8.014, 4.25], [0.0, 0.0, 4.25], [-0.02, 6.015, 5.689], [-0.056, 10.03, 5.649], [-3.881, 6.019, 5.666], [-4.039, 10.02, 5.684], [-0.094, 1.998, 5.685], [-5.984, 6.101, 6.899], [-2.046, 10.14, 7.097], [1.959, 5.851, 7.122], [-2.168, 1.994, 7.146], [-1.927, 6.18, 7.252], [-5.878, 4.193, 8.405], [1.86, 7.866, 8.493], [-5.713, 7.852, 8.477], [-1.8, 4.011, 8.558], [-1.906, 8.297, 8.624], [-0.027, 0.732, 9.287], [-6.567, 6.814, 10.527], [-0.924, 2.848, 10.706], [-5.079, 4.866, 10.767], [1.021, 6.941, 10.798], [-2.723, 4.543, 10.743], [-3.077, 8.87, 10.873], [-0.707, 8.559, 10.815], [-4.658, 10.588, 11.053], [-4.156, 6.869, 11.605], [-0.087, 4.877, 11.587], [-2.092, 10.887, 11.675], [1.933, 8.924, 11.697], [-1.684, 6.567, 11.827], [-3.676, 2.594, 11.816], [-7.688, 4.638, 11.876], [-5.726, 8.624, 11.95], [-3.616, 5.07, 13.201], [0.372, 3.101, 13.279], [-1.566, 9.056, 13.264], [2.409, 7.084, 13.302], [-5.947, 5.31, 13.347], [0.061, 7.25, 13.374], [-3.916, 9.267, 13.393], [-1.95, 3.267, 13.388], [-4.571, 3.041, 14.155], [-2.576, 7.033, 14.151], [-0.564, 1.052, 14.211], [1.423, 5.029, 14.235], [-5.02, 7.266, 14.382], [-3.017, 11.294, 14.358], [-1.045, 5.275, 14.405], [0.983, 9.284, 14.387], [-5.092, 4.804, 15.749], [-3.093, 8.816, 15.768], [-1.097, 2.805, 15.788], [0.906, 6.811, 15.793], [-6.762, 6.629, 15.961], [-4.755, 10.638, 15.949], [-2.757, 4.624, 15.984], [-0.75, 8.63, 15.957], [-4.131, 6.859, 16.711], [-2.122, 10.87, 16.702], [-0.132, 4.86, 16.728], [1.876, 8.865, 16.72], [-7.685, 4.616, 16.917], [-5.685, 8.63, 16.924], [-3.681, 2.614, 16.938], [-1.681, 6.627, 16.939], [-3.643, 5.1, 18.31], [-1.629, 9.116, 18.304], [0.368, 3.099, 18.304], [2.376, 7.116, 18.307], [-5.989, 5.288, 18.521], [-3.976, 9.301, 18.511], [-1.978, 3.274, 18.536], [0.035, 7.296, 18.545], [-4.587, 3.035, 19.283], [-2.594, 7.048, 19.24], [-0.586, 1.034, 19.285], [1.412, 5.057, 19.256], [-5.058, 7.301, 19.463], [-3.044, 11.291, 19.469], [-1.045, 5.286, 19.48], [0.964, 9.288, 19.508], [-5.107, 4.824, 20.827], [-3.082, 8.785, 20.821], [-1.089, 2.788, 20.855], [0.932, 6.78, 20.869], [-6.76, 6.637, 21.092], [-4.747, 10.623, 21.13], [-2.74, 4.634, 21.09], [-0.725, 8.63, 21.109]]}}], "notes_on_the_results": {"notes": ["in cells 1, 2 and 4 the two interfaces together are rich in the semiconductor's anions, as the search could choose among a face's endings and add atoms; a real contact with fewer to draw on could have another barrier", "the search could add or remove atoms at the chemical potentials given, as if from a reservoir, and the interface energy includes what that gained; had the two crystals been their only source, with pure elements left over, the same cells would give 2.07 J/m², or less if those elements reacted in turn", "the calculated gap is 0.2 to 0.4 eV narrower than the measured one"]}, "run_times": ["structure search with the learned potential PET-MAD, 4 runs (174 to 191 atoms): 1,146 to 1,626 s each on 16 vCPUs (AMD EPYC).", "r²SCAN relaxation in our DFT code, 4 runs (174 to 191 atoms): 209 to 1,017 s each on 16 vCPUs (AMD EPYC).", "r²SCAN single point in our DFT code (191 atoms): 367 s on 60 vCPUs (AMD EPYC).", "r²SCAN single point in our DFT code, 3 runs (174 to 189 atoms): 155 to 264 s each on 60 vCPUs (AMD EPYC, Intel Xeon)."]}